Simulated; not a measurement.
{"formula": "C11H13ClN2O2", "space_group": "P2_1", "property": "point defect", "of": {"defect": "N vacancy", "site_is_one_of": [["N", "2a", 0.1361, 0.5588, 0.9072], ["N", "2a", 0.1487, 0.1752, 0.6062]]}, "method": {"name": "HSE06 supercell at one k-point, with the atoms held where r²SCAN+rVV10 left them after a search in PBEsol, and corrected for its size", "program": "VASP 6.6.1, with our DFT code for the band gap and the permittivities, and pydefect 0.10.1 for the correction", "known_error": "Seven anion vacancies' levels were 0.5 eV from measured ones on average."}, "notes": ["Charges from +3 to −1 were calculated, in a supercell of 116 atoms whose images lie 9.1 Å apart. There, at one mean-value k-point, away from Γ, VASP relaxed nine defect structures with PBEsol, and then, with r²SCAN+rVV10, the best at each charge that the defect held. A relaxation stops, often at its first step in the second functional, once it is predicted to gain under 4 meV more in the first or 8 meV in the second, and that gain is counted. One that runs out of steps may have up to 50 meV left. The size correction (after Kumagai and Oba) uses a static permittivity of 3.5 to 4.1 by axis.", "Only the nearest neighbours are listed, so longer bonds may be left out.", "The remaining notes are on the crystal's structure and ground state.", "In a crystal of molecules, the gap in r²SCAN+rVV10 was typically 35 to 45% narrower than by G₀W₀ in our tests."], "caution": "Some of these results are doubtful; see the notes after them.", "structure": {"cell": {"a": 7.394, "b": 5.247, "c": 14.329, "beta": 99.12}, "sites": [["C", "2a", 0.0016, 0, 0.3384], ["C", "2a", 0.0213, 0.7832, 0.3986], ["C", "2a", 0.1562, 0.1463, 0.3293], ["C", "2a", 0.188, 0.5172, 0.7023], ["C", "2a", 0.1899, 0.7095, 0.4492], ["C", "2a", 0.2738, 0.3148, 0.6666], ["C", "2a", 0.2721, 0.7167, 0.7703], ["C", "2a", 0.3089, 0.6305, 0.8737], ["C", "2a", 0.3237, 0.0728, 0.3791], ["C", "2a", 0.3408, 0.8577, 0.4383], ["C", "2a", 0.4406, 0.4081, 0.89], ["H", "2a", 0.0415, 0.7051, 0.8927], ["H", "2a", 0.079, 0.3917, 0.8775], ["H", "2a", 0.1545, 0.532, 0.9799], ["H", "2a", 0.1463, 0.312, 0.2837], ["H", "2a", 0.1787, 0.0233, 0.5677], ["H", "2a", 0.1825, 0.8834, 0.7663], ["H", "2a", 0.2031, 0.5415, 0.4938], ["H", "2a", 0.323, 0.8082, 0.1365], ["H", "2a", 0.3692, 0.7897, 0.917], ["H", "2a", 0.4035, 0.7816, 0.7535], ["H", "2a", 0.4163, 0.2605, 0.6793], ["H", "2a", 0.4451, 0.1823, 0.372], ["H", "2a", 0.4746, 0.8054, 0.4758], ["O", "2a", 0.4092, 0.2148, 0.9313], ["O", "2a", 0.4101, 0.9544, 0.1467], ["N", "2a", 0.1361, 0.5588, 0.9072], ["N", "2a", 0.1487, 0.1752, 0.6062], ["Cl", "2a", 0.111, 0.5607, 0.1247]], "relaxed_in": "r²SCAN+rVV10", "starting_structure": "a measured one from the Crystallography Open Database"}, "values": {"host_band_gap_eV": 4.17, "stable_charges": [0, -1], "transition_levels": [{"charges": "0/-1", "above_valence_band_eV": 3.12, "below_conduction_band_eV": 1.05}]}, "ground_state": {"method": "r²SCAN+rVV10", "program": "our DFT code", "energy_above_hull_meV_per_atom": 155, "magnetic_order": "none"}, "notes_on_the_results": {"notes": ["VASP then ran HSE06 on three of the defect's structures and on the perfect cell, with the atoms held. Those are the states that were stable in r²SCAN or might become so, and the hybrid hasn't tested any other charge. The valence-band top is the perfect cell's highest level, moved by r²SCAN's step from its k-point to the true top, and the gap of 4.2 eV is HSE06's by our DFT code.", "As the Fermi level rises through the gap, the defect's charge goes from 0 to −1. (0/−1) lies 3.12 eV above the valence-band top and 1.05 eV below the conduction-band bottom. No positive state was found to be stable in the gap.", "Counting from the valence-band top, the study from r²SCAN+rVV10's energies, in the same gap, has (0/−1) at 3.10 eV.", "At a charge of 0, with one unpaired electron and 71% of the atoms' spin on one C, one H atom nearby moves 1.0 Å, and then has 1 C at 1.09 Å, while one other H atom moves 0.5 Å away from the site. At a charge of −1, one H atom nearby moves 1.2 Å, into the empty site, and then has 1 C at 1.09 Å.", "At a charge of −1, HSE06 leaves a force of 0.9 eV/Å, net of any in the perfect cell, on an atom, so that state might gain up to some tenths of an eV by relaxing.", "It didn't settle on every site, so a lower one may have been missed.", "HSE06 often makes so wide a gap too narrow, by a few tenths of an eV or, in the widest, by over 2 eV, so levels may lie further from one edge or both than is given, and one just inside the true gap may be missed."]}, "run_times": {"this_property": ["Our DFT code, r²SCAN single point, 2 runs (58 atoms): 9 s (18 k-points) and 27 s (80 k-points) on 16 vCPUs (Intel Xeon).", "Our DFT code, r²SCAN single point with band energies, 4 runs (58 atoms): from 13 s (18 k-points, bands at 12 k-points) to 22 s (18 k-points, bands at 55 k-points) on 16 vCPUs, summing to 71 s.", "Our DFT code, HSE06 single point with band energies (58 atoms, 12 k-points, bands at 3 k-points): 3.3 min on 16 vCPUs (Intel Xeon).", "Our DFT code, r²SCAN DFPT Γ-point phonons, permittivity and Born charges with their ground state (58 atoms, 18 k-points, further k-points of its own for the field's response): 6.6 min on 16 vCPUs (Intel Xeon).", "pydefect, finite-size charge corrections, 10 runs: 2 to 3 s each on 4 vCPUs, summing to 24 s.", "Its runs, timed or not, include those on the perfect crystal, and the semilocal search for the defect's structures."]}}